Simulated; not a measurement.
{"formula": "Tl3La2HoTe6", "space_group": "C2/m", "property": "effective masses", "method": {"name": "r²SCAN+rVV10 without spin–orbit coupling or phonons, as the bare bands' conductivity masses, averaged over each edge's carriers at 300 K", "program": "Our DFT code and BoltzTraP2 26.3.1", "known_error": "We have no test with 4f electrons in the core, and in our tests against HSE06 with spin–orbit coupling, r²SCAN's mean masses were 8% off for the electrons of 12 semiconductors and 13% off for the holes of nine, which were mostly too light."}, "notes": ["A carrier's mass is the harmonic mean over directions.", "The distance to the next band is the least at one k-point, among the states within 0.1 eV of the edge.", "Spin–orbit coupling on its heavy atoms can change the masses markedly.", "Real 4f levels, which are left out, can lie within the gap, and then take the place of a band edge.", "Coordinates of k are in the reciprocal axes of the conventional cell.", "The remaining notes are on the crystal's structure and ground state.", "Ho is calculated as trivalent, with its 4f electrons held in the core, so their moment and levels are left out. Its PAW file is pslibrary's, regenerated with an added f projector that was set by agreement with VASP.", "Without spin–orbit coupling, a narrow gap in r²SCAN+rVV10 of a compound of Sb, Te, Hg or Tl can be too wide as well as too narrow.", "The ground state's values with spin–orbit coupling are our DFT code's without it, plus the changes that VASP finds in r²SCAN, since our DFT code can't add it with our PAW files that hold 4f electrons in the core."], "values": {"electron_mass_mₑ": 0.84, "electron_masses_by_direction_mₑ": {"at 3° from a": 0.5, "along b": 0.9, "at 3° from the normal to the ab plane": 2.1}, "electron_density_of_states_mass_mₑ": 2.2, "effective_density_of_conduction_states_at_300_K_per_cm3": 8.2e+19, "conduction_bottom_at": "near k = (0.65, 0, −0.49)", "distance_to_the_next_conduction_band_eV": 0.18, "hole_mass_mₑ": 0.27, "hole_masses_by_direction_mₑ": {"at 2° from the normal to the ab plane": 0.22, "across that direction": 0.31}, "hole_density_of_states_mass_mₑ": 0.26, "effective_density_of_valence_states_at_300_K_per_cm3": 3.4e+18, "valence_top_at": "zone-boundary point k = (0, 0, 0.5)", "distance_to_the_next_valence_band_eV": 0.85}, "structure": {"cell": {"a": 7.886, "b": 13.649, "c": 8.467, "beta": 108.07}, "sites": [["Tl", "2a", 0, 0, 0], ["Tl", "4g", 0, 0.3298, 0], ["La", "4h", 0, 0.1661, 0.5], ["Ho", "2d", 0, 0.5, 0.5], ["Te", "4i", 0.2548, 0, 0.7243], ["Te", "8j", 0.2334, 0.3398, 0.7202]], "relaxed_in": "r²SCAN+rVV10", "starting_structure": "a calculated one from the Alexandria database"}, "ground_state": {"method": "r²SCAN+rVV10", "program": "our DFT code", "energy_above_hull_meV_per_atom": 5, "magnetic_order_without_4f_moments": "none"}, "run_times": {"this_property": ["Our DFT code, r²SCAN+rVV10 single point with band energies, 6 runs (12 atoms, 3×3×3 k-mesh): from 11 s (bands at 46 k-points) to 30 s (bands at 320 k-points) on 16 vCPUs, summing to 1.9 min.", "Our DFT code, r²SCAN+rVV10 single point with band energies (12 atoms, 3×3×3 k-mesh, bands at 1 k-point): 23 s on 4 vCPUs (Intel Xeon).", "BoltzTraP2, band interpolation and Boltzmann transport (12 atoms, 4 bands, 610 irreducible k-points): 18 s on 4 vCPUs (AMD EPYC).", "Together these used 33 vCPU-minutes."]}}